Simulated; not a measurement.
{"property": "core-level binding energies and their shifts (XPS)", "surface": "hydroxylated wurtzite ZnO(0001), with 5.6 bridging OH per nm²", "species": "What this step leaves on the surface.", "step": "Co-reactant's ligand exchange, on hydroxylated wurtzite ZnO(0001), with 5.6 bridging OH per nm²: first Sn(tBu)(NMe₂)₃ binds at O–H and loses NMe₂ as HNMe₂; and in this step H₂O replaces the grafted group's NMe₂ with OH, releasing HNMe₂", "equation": "O–Sn(tBu)(NMe₂)₂* + H₂O → O–Sn(tBu)(NMe₂)(OH)* + HNMe₂", "notation": "A star marks what is bound to the surface. The atoms before a grafted atom count the surface's hydrogens that its ligands have taken, and it may be bonded to more. tBu is tert-butyl and NMe₂ is dimethylamido.", "molecules": ["Sn(tBu)(NMe₂)₃, (tert-butyl)tris(dimethylamido)tin", "H₂O, water", "HNMe₂, dimethylamine"], "structure_from": "r²SCAN+rVV10 in our DFT code relaxed it, after a search with a learned potential. In that functional the step's energy is -0.74 eV, where a negative one is downhill. That doesn't show that the step occurs, and the product may have lower forms.", "series": ["Core levels after a step on several surfaces: first Sn(tBu)(NMe₂)₃ binds at X–H and loses NMe₂ as HNMe₂; and in this step H₂O replaces the grafted group's NMe₂ with OH, releasing HNMe₂, changing the surface", "Core levels after a step on hydroxylated wurtzite ZnO(0001), with 5.6 bridging OH per nm²: first a precursor of Sn binds at O–H and loses NMe₂ as HNMe₂; and in this step H₂O replaces the grafted group's NMe₂ with OH, releasing HNMe₂, changing the rest of the precursor"], "slab": "The slab was cut from the bulk crystal, with 4 bilayers, of which the lowest 2 are held. It has one OH for every two top Zn, at places that were sought with the learned potential PET-MAD and ranked in r²SCAN+rVV10. Its back has H on half of the O, which fills its bands. Here its cell has 55 O, 48 Zn, 27 H, Sn, 6 C and N in all, on 1.08 nm², which makes 0.92 of the added species per nm². The slab is undoped, so the field of the crystal's spontaneous polarisation isn't screened by carriers.", "definition": "A binding energy is the energy that takes one electron out of that atom's core shell, with the other electrons relaxed and the nuclei held, as in the main line of an X-ray photoelectron spectrum (XPS). It counts from the clean face's vacuum level, with the substrate's own lines held where they are on the clean face, as spectra are aligned in practice. A measured spectrum counts from the sample's Fermi level, and so lies several eV lower, so it's the distances between the lines here, the substrate's included, that compare with one. A shift is this line less the other, so that a positive one is a higher binding energy. Its initial-state part is the change in the depth of the shell's Kohn–Sham level without a hole, and its final-state part is the rest, which is negative where the hole is better screened. Satellites, multiplets and vibrations are left out.", "method": "Plane-wave PAW DFT in VASP 6.6.1, in r²SCAN, HSE06 and PBEsol, all on that one structure, with a cutoff of 450 eV, real-space projectors, Gaussian smearing of 0.05 eV, the Γ point, and the Coulomb kernel cut off across the vacuum. The PAW files are O, Zn, H, Sn_d, C and N_GW. Each energy is the difference of two self-consistent total energies, with and without the hole (ΔSCF). The hole is spherical and has no spin, and the rest of the core is frozen. The runs have no spin. The electron leaves the slab. Our own classical correction turns the thin slab, with a hole in every cell, into a thick solid with one hole. It treats the hole as a charge in a layered dielectric (after Komsa and Pasquarello, Phys. Rev. Lett. 110, 095505, 2013), whose permittivity is the slab's own answer to a field in r²SCAN. With a hole the bands' fillings are held, with few or no empty bands, so VASP's warnings of too few bands and of their order are expected. The energy is minimised until a step gains under 3 meV, or for at most 16 steps (twice, if those still gain over 30), in PBEsol from the ground state's orbitals, and then in each other functional from the last one's. That aims at the state which grows out of the ground state, though where the hole pulls an empty level down, electrons can drift into it. Charges are Bader's, from critic2, and count the hole's own. They're only a rough guide to a shift, since a hole makes its atom's basin swell, and the border between two atoms of one element moves easily. So a species' gain of Bader electrons overstates what the hole draws from the slab, most of all where its atom is bonded to the surface. A bond here is a distance within about 0.4 Å of the sum of two covalent radii.", "scale": "The calculation gives only differences, so each functional is made to match one measured line of each element, which no shift depends on: Sn 3d5/2 at 484.9 eV from the Fermi level in white tin (as given by the X-Ray Data Booklet), with HSE06 made to match r²SCAN on SnMe4 gas instead; O 1s at 539.9 eV in H2O gas (as given by Ozaki et al., 2016); N 1s at 405.52 eV in NH3 gas (as given by Jana and Herbert, 2023); C 1s at 290.84 eV in CH4 gas (as given by Wang and Chong, 2025); Zn 2p3/2 at 1021.8 eV from the Fermi level in zinc (as given by the X-Ray Data Booklet), with HSE06 made to match r²SCAN on ZnMe2 gas instead. ", "known_errors": "Our lab check was on OH, water and small molecules on oxides, half of them on TiO₂. r²SCAN missed 14 measured shifts between two lines of one element in one sample by 0.30 eV on average, or 11% of their mean size (HSE06 by 0.31 eV and PBEsol by 0.29 eV), and by 1.1 at most, and had the right sign in 14 of the 14 of 0.2 eV or more. It missed 4 distances between lines of unlike elements by 0.34 eV on average, or 0.16% (HSE06 by 0.26 eV and PBEsol by 0.53 eV), and by 0.5 at most. That met our own marks. It had no case like this one, with such a species on this sort of substrate, so these values' errors may be larger. The scale of Sn and Zn is set in a metallic crystal, and carries over to other materials less well. On such scales r²SCAN's binding energies of gases were off from measurements by -0.1 to +0.1 eV for Sn, -1.2 to -0.3 eV for Ti, -1.1 to -0.3 eV for Cr, +0.3 to +0.4 eV for Fe and +0.2 to +0.9 eV for Co (at most 0.3%), and no other element was tested. A distance between such a line and another element's has that error too, and shifts between like compounds should be surer. On the molecules by which we chose the PAW files, r²SCAN's shifts differed on average from those of all-electron PySCF, whose whole core relaxes, by 0.03 eV for Sn (1%; 5 molecules; 0.17 eV in the final-state part alone), 0.03 eV for O (2%; 8 molecules; 0.05 eV in the final-state part alone), 0.04 eV for N (1%; 8 molecules; 0.02 eV in the final-state part alone), 0.05 eV for C (1%; 10 molecules; 0.03 eV in the final-state part alone) and 0.14 eV for Zn (6%; 3 molecules; 0.29 eV in the final-state part alone). In tests on a few insulators and semiconductors, a line moved by 0.03 eV on average and 0.16 at most with the holes twice as far apart, at the same coverage (21 holes, in PBEsol); by 0.03 eV on average and 0.10 at most with a thicker slab (9 holes, in PBEsol); by 0.01 eV on average and 0.08 at most with a finer k-mesh (15 holes, in PBEsol); by 0.03 eV on average and 0.13 at most with a cutoff of 600 eV and exact projectors (9 holes, in r²SCAN). Between our thin slabs of one compound, the distance of the substrate's own lines from each other varies by up to about 0.4 eV (0.7 in SrTiO₃). No shift of a surface species from a free molecule was checked against measurements, and such a one also has the error of the face's vacuum level. The lines are for this coverage, and include the field of the species in the other cells. In three PBEsol tests outside metals, a quarter of the coverage moved a line by 0.14 to 0.37 eV, or 14 to 27% of the species' change to the vacuum level. A line also depends on its structure: bonds 0.02 Å shorter moved one molecule's Hf 4f by 0.22 eV.", "doubts_on_the_structure": ["Each line's atom is described by its bonds in the structure that was used."], "not_calculated": "The lines of 2 further sorts of atom in or beside the species.", "substrate": {"about": "Its own lines are of a hole on one atom near the clean slab's middle, which is only 5 Å under its outermost atoms, moved by their initial-state shifts to the mean of that element's atoms there.", "doubt": "This polar slab has a field of its own, which tilted the inner levels by about 0.14 eV a bilayer in a PBEsol test of one ending. That lowers the top's lines against the substrate's own by roughly 0.2 eV, which isn't taken out, and can be most of a shift.", "binding_energy_eV": {"Zn 2p3/2": {"r²SCAN": 1024.07, "HSE06": 1024.06, "PBEsol": 1024.09}, "O 1s": {"r²SCAN": 533.28, "HSE06": 533.11, "PBEsol": 533.52}}, "standard_deviation_of_those_atoms'_levels_in_r²SCAN_eV": {"Zn": 0.13, "O": 0.07}, "electronic_permittivity_in_the_slab's_middle_in_r²SCAN": 4.7, "change_of_the_vacuum_level_from_the_clean_face's_in_r²SCAN_eV": 1.14}, "lines": [{"line": "Sn 3d5/2", "atom": "Sn1", "which_is": "Sn in C6H16NOSn, bonded to C, O and N, and to 2 O of the surface", "atoms_like_it_with_itself": 1, "bond_lengths_ang": {"C": [2.19], "O": [2.21], "N": [2.31], "surface O": [1.94, 2.08]}, "height_over_the_clean_face's_outermost_heavy_atom_ang": 1.3, "binding_energy_eV": {"r²SCAN": 489.24, "HSE06": 489.3, "PBEsol": 489.11}, "shifts": [{"from": "free Sn(tBu)(NMe2)3's Sn bonded to 3 N and C", "eV": {"r²SCAN": -2.0, "HSE06": -2.01, "PBEsol": -1.98}, "initial-state_part_in_r²SCAN_eV": -1.07, "final-state_part_in_r²SCAN_eV": -0.93}], "in_r²SCAN": {"bader_charge_without_and_with_the_hole_e": [2.09, 2.26], "species'_gain_of_bader_electrons_with_the_hole": 0.35, "correction_for_the_hole's_images_already_included_eV": 3.37}}, {"line": "O 1s", "atom": "O2", "which_is": "O in C6H16NOSn, bonded to H and Sn, and to Zn of the surface", "atoms_like_it_with_itself": 1, "bond_lengths_ang": {"H": [0.97], "Sn": [2.21], "surface Zn": [2.02]}, "hydrogen_bonds": ["donated to O, 2.20 Å from the H"], "height_over_the_clean_face's_outermost_heavy_atom_ang": 0.7, "binding_energy_eV": {"r²SCAN": 534.13, "HSE06": 534.01, "PBEsol": 534.22}, "shifts": [{"from": "the substrate's own line", "eV": {"r²SCAN": 0.85, "HSE06": 0.9, "PBEsol": 0.7}, "initial-state_part_in_r²SCAN_eV": -0.04, "final-state_part_in_r²SCAN_eV": 0.89}, {"from": "free H2O's O bonded to 2 H", "eV": {"r²SCAN": -5.77, "HSE06": -5.89, "PBEsol": -5.68}, "initial-state_part_in_r²SCAN_eV": -2.11, "final-state_part_in_r²SCAN_eV": -3.66}], "in_r²SCAN": {"bader_charge_without_and_with_the_hole_e": [-1.29, -0.83], "species'_gain_of_bader_electrons_with_the_hole": 0.26, "correction_for_the_hole's_images_already_included_eV": 3.24}}, {"line": "N 1s", "atom": "N3", "which_is": "N in C6H16NOSn, bonded to 2 C and Sn, and to Zn of the surface", "atoms_like_it_with_itself": 1, "bond_lengths_ang": {"C": [1.47, 1.47], "Sn": [2.31], "surface Zn": [2.06]}, "height_over_the_clean_face's_outermost_heavy_atom_ang": 1.0, "binding_energy_eV": {"r²SCAN": 401.4, "HSE06": 401.42, "PBEsol": 401.6}, "shifts": [{"from": "free Sn(tBu)(NMe2)3's N bonded to 2 C and Sn", "eV": {"r²SCAN": -1.79, "HSE06": -1.82, "PBEsol": -1.77}, "initial-state_part_in_r²SCAN_eV": -0.44, "final-state_part_in_r²SCAN_eV": -1.35}], "in_r²SCAN": {"bader_charge_without_and_with_the_hole_e": [-1.22, -1.18], "species'_gain_of_bader_electrons_with_the_hole": 0.28, "correction_for_the_hole's_images_already_included_eV": 3.31}}, {"line": "C 1s", "atom": "C4", "which_is": "C in C6H16NOSn, bonded to 3 H and N", "atoms_like_it_with_itself": 2, "bond_lengths_ang": {"H": [1.09, 1.1, 1.1], "N": [1.47]}, "height_over_the_clean_face's_outermost_heavy_atom_ang": 1.5, "binding_energy_eV": {"r²SCAN": 288.56, "HSE06": 288.57, "PBEsol": 288.54}, "shifts": [{"from": "free Sn(tBu)(NMe2)3's C bonded to 3 H and N", "eV": {"r²SCAN": -2.31, "HSE06": -2.31, "PBEsol": -2.31}, "initial-state_part_in_r²SCAN_eV": -1.07, "final-state_part_in_r²SCAN_eV": -1.24}], "in_r²SCAN": {"bader_charge_without_and_with_the_hole_e": [0.32, -0.8], "species'_gain_of_bader_electrons_with_the_hole": 0.15, "range_of_the_like_atoms'_initial-state_shifts_from_this_one_eV": [0.0, 0.21], "correction_for_the_hole's_images_already_included_eV": 3.35}}, {"line": "C 1s", "atom": "C5", "which_is": "C in C6H16NOSn, bonded to 3 C and Sn", "atoms_like_it_with_itself": 1, "bond_lengths_ang": {"C": [1.52, 1.52, 1.53], "Sn": [2.19]}, "height_over_the_clean_face's_outermost_heavy_atom_ang": 3.5, "binding_energy_eV": {"r²SCAN": 287.81, "HSE06": 287.9, "PBEsol": 288.04}, "shifts": [{"from": "free Sn(tBu)(NMe2)3's C bonded to 3 C and Sn", "eV": {"r²SCAN": -2.2, "HSE06": -2.22, "PBEsol": -2.16}, "initial-state_part_in_r²SCAN_eV": -1.26, "final-state_part_in_r²SCAN_eV": -0.94}], "in_r²SCAN": {"bader_charge_without_and_with_the_hole_e": [-0.23, -1.11], "species'_gain_of_bader_electrons_with_the_hole": 0.26, "correction_for_the_hole's_images_already_included_eV": 3.6}}, {"line": "C 1s", "atom": "C6", "which_is": "C in C6H16NOSn, bonded to 3 H and C", "atoms_like_it_with_itself": 3, "bond_lengths_ang": {"H": [1.09, 1.09, 1.1], "C": [1.52]}, "height_over_the_clean_face's_outermost_heavy_atom_ang": 3.8, "binding_energy_eV": {"r²SCAN": 288.24, "HSE06": 288.24, "PBEsol": 288.29}, "shifts": [{"from": "free Sn(tBu)(NMe2)3's C bonded to 3 H and C", "eV": {"r²SCAN": -2.08, "HSE06": -2.12, "PBEsol": -2.04}, "initial-state_part_in_r²SCAN_eV": -1.28, "final-state_part_in_r²SCAN_eV": -0.8}], "in_r²SCAN": {"bader_charge_without_and_with_the_hole_e": [-0.01, -1.11], "species'_gain_of_bader_electrons_with_the_hole": 0.18, "range_of_the_like_atoms'_initial-state_shifts_from_this_one_eV": [-0.14, 0.05], "correction_for_the_hole's_images_already_included_eV": 3.71}}, {"line": "O 1s", "atom": "O7", "which_is": "surface O bonded to H and Zn, and to Sn of the species", "atoms_like_it_with_itself": 1, "bond_lengths_ang": {"H": [0.98], "Zn": [1.99], "species Sn": [2.08]}, "hydrogen_bonds": ["donated to O, 1.89 Å from the H"], "height_over_the_clean_face's_outermost_heavy_atom_ang": 0.5, "binding_energy_eV": {"r²SCAN": 534.46, "HSE06": 534.38, "PBEsol": 534.5}, "shifts": [{"from": "the substrate's own line", "eV": {"r²SCAN": 1.19, "HSE06": 1.26, "PBEsol": 0.98}, "initial-state_part_in_r²SCAN_eV": 0.35, "final-state_part_in_r²SCAN_eV": 0.84}], "in_r²SCAN": {"bader_charge_without_and_with_the_hole_e": [-1.32, -0.85], "correction_for_the_hole's_images_already_included_eV": 3.24}}, {"line": "Zn 2p3/2", "atom": "Zn8", "which_is": "surface Zn bonded to 3 O, and to O of the species", "atoms_like_it_with_itself": 1, "bond_lengths_ang": {"O": [1.96, 1.99, 2.01], "species O": [2.02]}, "height_over_the_clean_face's_outermost_heavy_atom_ang": -1.2, "binding_energy_eV": {"r²SCAN": 1024.12, "HSE06": 1024.13, "PBEsol": 1024.1}, "shifts": [{"from": "the substrate's own line", "eV": {"r²SCAN": 0.05, "HSE06": 0.07, "PBEsol": 0.01}, "initial-state_part_in_r²SCAN_eV": -0.18, "final-state_part_in_r²SCAN_eV": 0.23}], "in_r²SCAN": {"bader_charge_without_and_with_the_hole_e": [1.31, 1.89], "correction_for_the_hole's_images_already_included_eV": 3.07}}, {"line": "Zn 2p3/2", "atom": "Zn9", "which_is": "surface Zn bonded to 3 O, and to N of the species", "atoms_like_it_with_itself": 1, "bond_lengths_ang": {"O": [1.98, 2.04, 2.05], "species N": [2.06]}, "height_over_the_clean_face's_outermost_heavy_atom_ang": -1.1, "binding_energy_eV": {"r²SCAN": 1024.33, "HSE06": 1024.37, "PBEsol": 1024.29}, "shifts": [{"from": "the substrate's own line", "eV": {"r²SCAN": 0.26, "HSE06": 0.31, "PBEsol": 0.2}, "initial-state_part_in_r²SCAN_eV": 0.28, "final-state_part_in_r²SCAN_eV": -0.02}], "in_r²SCAN": {"bader_charge_without_and_with_the_hole_e": [1.24, 1.8], "correction_for_the_hole's_images_already_included_eV": 3.1}}, {"line": "O 1s", "atom": "O10", "which_is": "surface O bonded to Zn, and to Sn of the species", "atoms_like_it_with_itself": 1, "bond_lengths_ang": {"Zn": [1.91], "species Sn": [1.94]}, "hydrogen_bonds": ["accepted from O, 1.94 Å from the H"], "height_over_the_clean_face's_outermost_heavy_atom_ang": 0.5, "binding_energy_eV": {"r²SCAN": 532.17, "HSE06": 532.06, "PBEsol": 532.41}, "shifts": [{"from": "the substrate's own line", "eV": {"r²SCAN": -1.1, "HSE06": -1.06, "PBEsol": -1.11}, "initial-state_part_in_r²SCAN_eV": -1.15, "final-state_part_in_r²SCAN_eV": 0.05}], "in_r²SCAN": {"bader_charge_without_and_with_the_hole_e": [-1.23, -0.77], "correction_for_the_hole's_images_already_included_eV": 3.26}}], "agreement_of_the_functionals": {"shifts_whose_sign_they_agree_on": 10, "shifts_whose_sign_they_disagree_on": 0, "other_shifts_within_0.1_eV_of_zero_in_one_or_more": 1, "their_mean_span": "0.10 eV, or 6% of the shifts' mean size"}, "clean_face's_top_atoms'_binding_energies_in_r²SCAN_eV": ["O bonded to H and 3 Zn, 0.0 Å deep: 534.63", "Zn bonded to 5 O, 1.1 Å deep: 1024.53", "Zn bonded to 4 O, 1.4 Å deep: 1024.38", "O bonded to 4 Zn, 1.7 Å deep: 533.29", "O bonded to 4 Zn, 2.1 Å deep: 533.06"], "structure": {"about": "In Å, with z along the outward normal. The atoms with lines are numbered, and the rest of the species and the slab's nearest atoms follow.", "cell_ang": [[11.174, 0.0, 0.0], [-5.587, 9.677, 0.0], [0.0, 0.0, 27.0]], "atoms": ["Sn1 0.00 0.00 0.00", "O2 -2.10 0.10 -0.68", "N3 2.28 0.15 -0.38", "C4 2.96 -1.03 0.20", "C5 -0.40 0.24 2.14", "C6 -0.59 1.73 2.42", "O7 -0.11 1.90 -0.85", "Zn8 -2.88 0.04 -2.54", "Zn9 2.60 0.07 -2.41", "O10 0.07 -1.76 -0.81", "C -1.68 -0.53 2.45", "C 0.74 -0.32 2.98", "H -2.54 -0.14 1.89", "H -1.59 -1.59 2.21", "H -1.91 -0.44 3.52", "H 1.68 0.22 2.82", "H 0.49 -0.23 4.04", "H 0.92 -1.38 2.77", "H -0.84 1.87 3.48", "H -1.39 2.16 1.83", "H 0.32 2.30 2.22", "C 2.92 1.35 0.18", "H 2.85 1.37 1.28", "H 2.45 2.26 -0.20", "H 3.99 1.38 -0.07", "H 2.46 -1.94 -0.13", "H 2.95 -1.01 1.29", "H 4.01 -1.07 -0.11", "H -2.49 0.95 -0.42", "H 0.50 2.63 -0.64", "Zn -0.14 -1.59 -2.69", "H 0.94 -3.49 -0.73", "O -2.01 -1.55 -3.29", "O 0.82 0.08 -3.27", "O -2.06 1.69 -3.29", "Zn -0.19 1.69 -2.83", "O -4.78 0.07 -3.18", "O 3.63 -1.60 -2.97", "O 3.63 1.74 -2.99", "O -4.13 2.19 -1.16", "H -3.72 -1.53 -0.62", "O 1.32 4.25 -1.19", "Zn 2.59 3.41 -2.62", "H -4.40 2.86 -0.52", "O 1.36 -4.24 -1.20", "Zn 2.56 -3.27 -2.56", "H 1.57 4.95 -0.58", "O -4.18 -2.17 -1.18", "Zn -5.59 -1.64 -2.55", "Zn -5.58 1.78 -2.58", "O 0.84 3.19 -3.48", "O 0.84 -3.04 -3.51", "Zn -3.06 -3.07 -2.60"]}, "run_times": ["the ground state of a slab in VASP, in PBEsol and then r²SCAN and then HSE06, with its answer to a field (138 atoms): 2,090 s on 16 vCPUs (Intel Xeon).", "a core hole of a slab in VASP, in PBEsol and then r²SCAN and then HSE06, 10 runs (138 atoms): 1,618 to 2,921 s each on 16 vCPUs (AMD EPYC, Intel Xeon)."]}